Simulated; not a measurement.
{"formula": "FePO4", "space_group": "Cmcm", "property": "lattice thermal conductivity", "of": {"temperature_K": 300}, "method": {"name": "the phonons' Boltzmann equation with three-phonon, four-phonon and isotope scattering but none by spins, and wave-like tunnelling between branches, on forces from r²SCAN+U", "program": "The DFT code, phono3py 4.13 and FourPhonon 1.3, with our own scripts for the force constants", "known_error": "In our test of r²SCAN near 300 K on 44 crystals that are bonded in three dimensions, it lay typically 13% above single crystals' measured values and 50% above polycrystals', and one in ten was off by a factor of 2. None of those was a metal or a magnet, or held hydrogen."}, "notes": ["The crystal is taken as perfectly ordered, and any mixing of its elements on one kind of site, as in a solid solution, would usually lower the conductivity, and greatly if their masses differ widely.", "The conductivity is a mean over directions, for the perfect lattice as it is at 0 K, whether or not that survives to this temperature.", "The force constants were fitted to the forces in 118 randomly displaced supercells, with Born charges found by perturbation theory with PBEsol+U, on the crystal as relaxed in that, with a U of 3.5 eV on Fe.", "The forces are those of the antiferromagnetic state that was calculated, at 0 K. Heat that the spins carry is left out, and so is their scattering of phonons. That scattering would lower the lattice's part, above all where the spins are disordered. In our test at 300 K, MnF₂, MnO and MnTe, and NiO and Fe₂O₃ with a U, came out at 0.7 to 1.4 times their measured conductivities, but Cr₂O₃ at 3.4 times.", "The strongest bonds set the cubic forces' share, which says little of a loosely held atom.", "The carriers' medians are weighted by the heat that each mode carries, and that of the free path needn't be the product of the other two. These medians follow whichever modes still carry the heat, so more scattering can raise them.", "Branches are counted from the lowest at each wavevector.", "The phonons' mesh has 630 wavevectors, and a listed mode's share of the heat is that of all its equivalent wavevectors together. The modes nearest Γ also stand for the longer waves that the mesh misses, so their shares, and those of the lowest frequencies, depend on the mesh.", "Tunnelling between branches is in the conductivity, and is left out of the shares of the heat and of the medians.", "The grains' walls are taken to scatter every phonon. The values by axis within one grain have the bulk crystal's tunnelling.", "An element's sites are numbered in the order in which the structure lists them.", "The heat capacity and the diffusivity too are the vibrations' alone.", "Wavevectors q are in the reciprocal axes of the conventional cell. After ≡ comes the shortest equivalent one.", "The remaining notes are on the crystal's structure and ground state.", "In our tests on oxides, the gap in r²SCAN with a U missed measured ones by 0.5 eV on average, and was about as often too wide as too narrow.", "r²SCAN+U can choose the wrong magnetic order, or give one to a crystal that really has none."], "caution": "The crystal's structure or ground state is in some doubt; see the notes after the results.", "values": {"conductivity_W_per_m_K": 8.8, "conductivity_by_axis_W_per_m_K": {"a": 11, "b": 8.7, "c": 7.1}, "isotopically_pure_conductivity_W_per_m_K": 8.8, "conductivity_in_100_nm_grains_W_per_m_K": 6.0, "conductivity_by_axis_within_one_100_nm_grain_W_per_m_K": {"a": 7.5, "b": 5.2, "c": 5.2}, "frequency_below_which_heat_is_carried_in_100_nm_grains_cm-1": {"50%": 119, "90%": 271}, "percent_of_heat_by_the_lowest_three_branches_in_100_nm_grains": 65, "lattice_thermal_diffusivity_mm2_per_s": 3.5, "isochoric_heat_capacity_MJ_per_m3_K": 2.5, "heat_carriers": {"median_free_path_nm": 32, "median_speed_km_per_s": 4.0, "median_lifetime_ps": 7.2, "percent_of_heat_capacity_that_carries_half_the_heat": 1.1}, "frequency_below_which_heat_is_carried_cm-1": {"50%": 90, "90%": 231}, "percent_of_heat_by_frequency_cm-1": {"0 to 50": 20, "50 to 100": 36, "100 to 150": 20, "150 to 200": 10, "200 to 250": 6, "250 to 300": 3, "300 to 350": 2, "over 350": 4}, "percent_of_heat_by_branch": {"1": 29, "2": 21, "3": 25, "4": 6, "5": 2, "6": 1, "7 to 36": 16}, "modes_that_carry_the_most_heat": [{"branch": 3, "at": "q = (0, 1/5, 0)", "equivalent_wavevectors": 2, "frequency_cm-1": 58, "speed_km_per_s": 6.7, "lifetime_ps": 49, "percent_of_heat": 5.5}, {"branch": 1, "at": "q = (1/9, 0, 1/7)", "equivalent_wavevectors": 4, "frequency_cm-1": 43, "speed_km_per_s": 4.0, "lifetime_ps": 63, "percent_of_heat": 3.7}, {"branch": 1, "at": "q = (1/9, 1/5, 0)", "equivalent_wavevectors": 4, "frequency_cm-1": 47, "speed_km_per_s": 4.2, "lifetime_ps": 44, "percent_of_heat": 2.9}, {"branch": 3, "at": "q = (1/9, 1/5, 0)", "equivalent_wavevectors": 4, "frequency_cm-1": 83, "speed_km_per_s": 7.5, "lifetime_ps": 12, "percent_of_heat": 2.6}, {"branch": 3, "at": "q = (1/9, 0, 0)", "equivalent_wavevectors": 2, "frequency_cm-1": 62, "speed_km_per_s": 8.6, "lifetime_ps": 17, "percent_of_heat": 2.4}, {"branch": 2, "at": "q = (1/9, 1/5, 1/7)", "equivalent_wavevectors": 8, "frequency_cm-1": 59, "speed_km_per_s": 4.2, "lifetime_ps": 19, "percent_of_heat": 2.3}, {"branch": 1, "at": "q = (1/9, 0, 0)", "equivalent_wavevectors": 2, "frequency_cm-1": 29, "speed_km_per_s": 4.2, "lifetime_ps": 68, "percent_of_heat": 2.3}, {"branch": 1, "at": "q = (0, 1/5, 1/7)", "equivalent_wavevectors": 4, "frequency_cm-1": 45, "speed_km_per_s": 4.0, "lifetime_ps": 29, "percent_of_heat": 1.8}], "heat_capacity_weighted_anharmonic_linewidth_percent_of_frequency": 2.1, "cubic_forces_at_classical_thermal_displacements_percent_of_harmonic": 12, "four_phonon_percent_of_heat_carrying_phonons_scattering": 7, "tunnelling_percent_of_conductivity": 4}, "structure": {"cell": {"a": 5.233, "b": 7.805, "c": 6.363}, "sites": [["Fe", "4a", 0, 0, 0], ["P", "4c", 0, 0.3491, 0.25], ["O", "8f", 0, 0.2423, 0.0511], ["O", "8g", 0.2432, 0.4659, 0.25]], "relaxed_in": "r²SCAN+U (U = 2.5 eV on Fe)", "starting_structure": "a calculated one from the Materials Project"}, "ground_state": {"method": "r²SCAN+U", "program": "dft", "energy_above_hull_meV_per_atom": 0, "magnetic_order": "antiferromagnetic"}, "notes_on_the_results": {"notes": ["The conductivity would be 7% higher without four-phonon scattering, and unchanged in the relaxation-time approximation.", "Our own correction for the longest sound waves, which phono3py's mesh samples poorly, gives 14% of the conductivity.", "Tunnelling isn't calculated again for the mean values without four-phonon scattering, with one isotope of each element and in grains, but is held at 0.33 W/(m K).", "By the fitted force constants, the lowest optical mode at Γ is 132 cm⁻¹, moving the atoms mostly along a, with 100% of its kinetic energy on Fe; and the lowest mode of the waves that double the cell, at the zone-boundary point q = (1, 0, 0) ≡ (0, 1, 0), is 100 cm⁻¹, with 80% of its kinetic energy on Fe and 17% on O (10% on O2).", "A separate calculation of its harmonic spectrum, by frozen waves, found no imaginary mode at its own wavevectors.", "The remaining notes are on the crystal's structure and ground state.", "In rougher runs, whose k-points may differ, another magnetic order has nearly the lowest one's energy, and a gap in r²SCAN+U that is about 0.3 eV narrower."]}, "run_times": {"this_property": ["Drawing of randomly displaced supercells: 2 s on 4 vCPUs (AMD EPYC).", "r²SCAN+U single point, 104 runs (spin-polarised): from 8 s (36 atoms, 12 k-points) to 26 s (60 atoms, 6 k-points) on 16 vCPUs (AMD EPYC), summing to 25 min.", "r²SCAN+U single point, 18 runs (36 atoms, spin-polarised): from 15 s (6 k-points) to 37 s (9 k-points) on 4 vCPUs (AMD EPYC), summing to 7.1 min.", "PBEsol+U single point, 2 runs (12 atoms, spin-polarised): 11 s (72 k-points) and 32 s (320 k-points) on 4 vCPUs (AMD EPYC).", "PBEsol+U relaxation (12 atoms, 72 k-points, spin-polarised, 6 steps): 20 s on 4 vCPUs (AMD EPYC).", "PBEsol+U single point with band energies, 2 runs (12 atoms, 320 k-points, spin-polarised): 8 s (bands at 13 k-points) and 10 s (bands at 112 k-points) on 16 vCPUs (AMD EPYC).", "PBEsol+U DFPT permittivity and Born charges with their ground state (12 atoms, 128 k-points, 512-point k-mesh for the field's response in a reduced basis, 1,024-point k-mesh for the sum of the electric susceptibility, spin-polarised): 3.3 min on 16 vCPUs (AMD EPYC).", "phono3py and FourPhonon, phonon Boltzmann transport with three-phonon scattering and randomly sampled four-phonon processes, after a fit of force constants to given forces (12 atoms, 630 three-phonon q-points): 2.9 min on 16 vCPUs (Intel Xeon).", "Together these used 8.9 vCPU-hours."]}}